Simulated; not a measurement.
{"formula": "SrZn2", "space_group": "P6_3/mmc", "property": "orbital make-up of the electronic states", "method": {"name": "r²SCAN, with Löwdin's projections of the states", "program": "our DFT code", "known_error": "In our tests on 61 crystals, our DFT code and VASP agreed within 0.05 eV on a centre and 1 point on a share nine times in ten, but another choice of orbitals often changes a share by 10 to 60% of itself, and typically moves a centre by 0.1 eV, or by 0.3 for an early metal's d and 0.7 for a metal's p."}, "notes": ["Our DFT code projects the states on free atoms' orbitals, made orthogonal by Löwdin's method, and our own script averages over energy, so counts and shares are approximate.", "A shell's centre is the mean energy of the middle 80% of its filled states, over all its element's atoms, and its marks are the means around their 10% and 90% points. Its count includes its share of the bonds, so a formally empty shell has one too.", "In our tests against measurement (in arXiv:1505.05245 and arXiv:2007.11150), r²SCAN put the d states of Zn and Cd 1.6 to 3.2 eV too high.", "Energies are from the Fermi level, and states are counted down to −17 eV. A shell may have gaps between its marks, so its centre is a mean and needn't be a level. Weight in a distant band can pull a mark far out, and the centre too.", "Densities of states are of both spins, and are converged to about 5%, except beside narrow peaks and in dips. Those at the Fermi level are averaged over about 0.1 eV, so beside a steep edge they take in its tail.", "The empty d shell of Sr is projected on for the shares, and not for the counts.", "The d shell of Sr is wide enough to take in part of the neighbours' states, so its weight at the Fermi level can be too high."], "caution": "Some of these results are doubtful; see the notes after them.", "structure": {"cell": {"a": 5.877, "c": 8.92}, "sites": [["Sr", "4f", "1/3", "2/3", 0.0512], ["Zn", "2a", 0, 0, 0], ["Zn", "6h", 0.8471, 0.6942, 0.25]], "relaxed_in": "r²SCAN", "starting_structure": "a calculated one from the Open Quantum Materials Database"}, "values": {"filled_shells": {"Zn 3d": {"electrons_per_atom": 10.0, "centre_eV": -7.27, "lower_mark_eV": -7.7, "upper_mark_eV": -6.9}}, "states_at_the_fermi_level_per_eV_per_atom": 0.49, "mean_states_per_eV_per_atom_in_ranges_from_the_fermi_level": {"−1.5 to 0 eV": 0.48, "−0.3 to 0 eV": 0.56, "0 to 0.3 eV": 0.41, "0 to 1.5 eV": 0.43}, "shares_at_the_fermi_level_percent": {"Sr 4d": 51, "Zn 3d": 1, "the rest": 48}, "states_at_the_fermi_level_per_eV_per_atom_of_its_element": {"Sr 4d": 0.74, "Zn 3d": 0.007}}, "ground_state": {"method": "r²SCAN", "program": "our DFT code", "energy_above_hull_meV_per_atom": 48, "magnetic_order": "none"}, "notes_on_the_results": {"notes": ["Within 1.5 eV of the Fermi level the density of states, per eV and atom and averaged over about 0.1 eV, is highest (0.64) at +1.45 eV. Within 1.5 eV of the Fermi level it is lowest (0.20) at the lower end of that range.", "The rest of the states lies in shells that aren't named, such as most elements' outer s, or in no orbital, as between the atoms. At the Fermi level it is so large that the named shells are a poor description. Most metals' empty p shells aren't projected on, so their neighbours' counts and shares take in part of that weight.", "The remaining notes are on the crystal's structure and ground state.", "The crystal lies 48 meV per atom above another structure of this formula, a measured one (COD 2310343) in space group Imma."]}, "run_times": {"this_property": ["Our DFT code, r²SCAN single point with density of states, 2 runs (12 atoms, 196 k-points, 1,352-point k-mesh for the density of states): 11 to 19 s each on 16 vCPUs (AMD EPYC).", "Of these, the runs added for the analysis of the shells (methods run: r²SCAN) used 2.9 vCPU-minutes.", "Of these, the runs added for the analysis of the Fermi level (methods run: r²SCAN) used 5.1 vCPU-minutes.", "A calculation may also rest on runs that weren't added for it."]}}